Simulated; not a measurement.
{"material": "amorphous Hf₀.₅Si₀.₅O₁.₄₅N₀.₃₆ on Si", "family": "amorphous insulators on silicon, germanium and other cubic channels", "design": {"channel": "Si", "host": "Hf", "guest": "Si", "share": 0.5, "nitrogen": 0.2}, "what": "one cell of amorphous Hf₀.₅Si₀.₅O₁.₄₅N₀.₃₆", "formula": "Hf19N14O55Si19", "method": "Quenched from the melt with the learned potential PET-MAD, which also gave the vibrations, and relaxed with its cell in r²SCAN (our DFT code). The gap with vibrations is from one snapshot, so its difference from the gap at rest is noisy. A gap is at Γ. It passes over one filled level for every 20 anions, and up to as many empty ones that are spread over fewer than ten atoms. The optical permittivity is from r²SCAN in VASP.", "check_against_measurements": {"summary": "This method failed its check, against internal photoemission from one group on 12 channels and photoemission from seven groups on silicon. Between channels, a change in the insulator's conduction edge over the channel's valence edge was 0.68 eV off (root mean square), where 0.5 was allowed and predicting no change gives 0.70. A change of insulator was 0.69 eV off for electrons, against 0.64, and 0.87 for holes, against 0.92. Without silica, both were about twice as far off as predicting no change. Against internal photoemission, the conduction edges of insulators other than silica lay 0.5 eV too low on silicon, on average, and 0.5 eV too high on germanium. Barriers for holes were 0.7 eV too high on average, and Al₂O₃'s and HfO₂'s on silicon 0.9 to 2.3 eV too high. Nine of the alloy channels weren't compared, SiGe among them. The channel's gap, which the barrier for electrons subtracts, is unchecked, as are the density, the permittivity and the bonds.", "properties": {}}, "caveats": ["By our own rule, a cell is partly crystallised if its cations' strongest Bragg peak is over half a perfect crystal's. Glassy ones have 0.15 to 0.4 of it, and some lie between.", "The hybrid's gaps of these glasses can miss those of real films by about 2 eV either way. Silica's is 9.9 eV against a measured 8.9 (Afanas'ev and Stesmans, 2000)."], "quench_ps": 13.8, "partly_crystallised": false, "density_g_cm3": 5.697, "optical_permittivity_zz": 3.465, "gap_ev": {"r2scan": 3.858, "hse06": 4.793, "dielectric_dependent_pbe0": 5.889, "dielectric_dependent_pbe0_with_vibrations": 5.796}, "cations": {"Hf": {"anions_around": 5.895, "median_bond_angstrom": 2.112}, "Si": {"anions_around": 4.0, "median_bond_angstrom": 1.645}}, "largest_force_left_ev_angstrom": 0.031, "structure_from_learned_potential": {"lattice_angstrom": [[11.382, 0.0, 0.0], [0.0, 11.382, 0.0], [0.0, 0.0, 11.382]], "sites_fractional": [["Si", 0.8188, 0.5015, 0.5436], ["Hf", 0.7249, 0.424, 0.8068], ["Si", 0.8887, 0.4456, 0.0575], ["O", 0.7678, 0.3654, 0.5088], ["Hf", 0.1436, 0.7435, 0.0108], ["O", 0.1898, 0.1693, 0.4429], ["Hf", 0.4084, 0.4845, 0.3237], ["Si", 0.3209, 0.5518, 0.1006], ["O", 0.4959, 0.1712, 0.5258], ["N", 0.2046, 0.3815, 0.829], ["O", 0.3541, 0.3467, 0.4148], ["Si", 0.5603, 0.0753, 0.8827], ["O", 0.0327, 0.0288, 0.5166], ["O", 0.0125, 0.3931, 0.013], ["O", 0.8928, 0.9568, 0.8438], ["O", 0.9675, 0.2512, 0.4684], ["O", 0.0901, 0.6147, 0.3659], ["N", 0.7686, 0.6006, 0.4427], ["Hf", 0.2346, 0.7274, 0.348], ["Si", 0.2245, 0.305, 0.4457], ["Hf", 0.8862, 0.1363, 0.8381], ["Hf", 0.798, 0.6949, 0.9991], ["O", 0.9737, 0.7964, 0.0281], ["O", 0.8812, 0.212, 0.6666], ["Si", 0.9923, 0.3185, 0.3452], ["N", 0.3976, 0.5685, 0.9732], ["O", 0.1374, 0.772, 0.1995], ["Hf", 0.0831, 0.0586, 0.3361], ["Si", 0.8409, 0.8432, 0.7649], ["O", 0.904, 0.7567, 0.2761], ["O", 0.9149, 0.8302, 0.6441], ["Si", 0.5028, 0.862, 0.3719], ["N", 0.8839, 0.4124, 0.3175], ["N", 0.3632, 0.422, 0.1672], ["O", 0.2892, 0.9969, 0.8579], ["O", 0.5947, 0.7521, 0.3533], ["Si", 0.9139, 0.1971, 0.1336], ["O", 0.8828, 0.5697, 0.1367], ["Si", 0.5197, 0.5828, 0.8951], ["Si", 0.6044, 0.1152, 0.4529], ["O", 0.963, 0.5182, 0.535], ["O", 0.3026, 0.5789, 0.4373], ["O", 0.8553, 0.7263, 0.841], ["N", 0.8225, 0.3246, 0.1237], ["Si", 0.7587, 0.249, 0.5976], ["Si", 0.4353, 0.1678, 0.6537], ["O", 0.6718, 0.2967, 0.6966], ["O", 0.1676, 0.9225, 0.6864], ["N", 0.623, 0.6831, 0.9324], ["O", 0.5234, 0.1141, 0.7515], ["Hf", 0.1159, 0.2721, 0.9394], ["O", 0.4107, 0.1544, 0.2477], ["O", 0.7189, 0.1254, 0.5391], ["O", 0.1836, 0.7178, 0.5496], ["O", 0.5933, 0.3161, 0.1461], ["O", 0.3919, 0.844, 0.6983], ["O", 0.8129, 0.5042, 0.9484], ["N", 0.1858, 0.5756, 0.0428], ["O", 0.6452, 0.2058, 0.3494], ["O", 0.5908, 0.5047, 0.3288], ["Hf", 0.0569, 0.1865, 0.5998], ["O", 0.0877, 0.8558, 0.3872], ["O", 0.7558, 0.8528, 0.0586], ["Hf", 0.065, 0.8588, 0.5704], ["Si", 0.2995, 0.9548, 0.722], ["Hf", 0.5607, 0.8063, 0.8154], ["N", 0.9871, 0.969, 0.2077], ["O", 0.3538, 0.0333, 0.0777], ["O", 0.5724, 0.9769, 0.4269], ["O", 0.3842, 0.2959, 0.6867], ["O", 0.7027, 0.0818, 0.9029], ["O", 0.5265, 0.615, 0.5219], ["Hf", 0.378, 0.6732, 0.6027], ["Si", 0.0181, 0.8344, 0.255], ["Hf", 0.2473, 0.5552, 0.8659], ["Si", 0.2683, 0.3814, 0.6958], ["O", 0.3279, 0.0728, 0.6454], ["N", 0.5038, 0.9421, 0.9182], ["O", 0.5689, 0.4526, 0.8654], ["O", 0.1259, 0.3836, 0.3692], ["N", 0.9658, 0.1428, 0.001], ["N", 0.0103, 0.2075, 0.2464], ["O", 0.4729, 0.6487, 0.766], ["O", 0.4483, 0.9138, 0.2505], ["O", 0.7017, 0.8648, 0.7374], ["Hf", 0.8928, 0.9536, 0.0521], ["Hf", 0.4065, 0.2566, 0.107], ["Hf", 0.7081, 0.3541, 0.2856], ["Si", 0.362, 0.9423, 0.9689], ["N", 0.2811, 0.5319, 0.6666], ["O", 0.7908, 0.2821, 0.8938], ["O", 0.386, 0.8046, 0.4398], ["O", 0.3018, 0.8226, 0.0085], ["N", 0.1725, 0.3437, 0.5841], ["O", 0.2369, 0.9998, 0.2797], ["Hf", 0.6951, 0.2198, 0.0348], ["Hf", 0.9173, 0.5888, 0.3233], ["O", 0.5209, 0.1815, 0.976], ["O", 0.058, 0.1776, 0.784], ["Hf", 0.1398, 0.5333, 0.525], ["O", 0.3423, 0.6368, 0.2251], ["Si", 0.6247, 0.6257, 0.4178], ["Si", 0.3615, 0.0238, 0.22], ["O", 0.1554, 0.6988, 0.8415], ["O", 0.7928, 0.1067, 0.1368], ["O", 0.2497, 0.2381, 0.0371], ["O", 0.7813, 0.5229, 0.6774]]}, "structure_after_r2scan": {"lattice_angstrom": [[11.054, 0.088, 0.026], [0.088, 11.335, -0.078], [0.026, -0.078, 11.635]], "sites_fractional": [["Si", 0.8202, 0.5024, 0.5442], ["Hf", 0.7301, 0.4279, 0.8022], ["Si", 0.8941, 0.4525, 0.051], ["O", 0.7716, 0.3653, 0.507], ["Hf", 0.1439, 0.7505, 0.0138], ["O", 0.2056, 0.1582, 0.4451], ["Hf", 0.4061, 0.4811, 0.3211], ["Si", 0.3133, 0.5464, 0.1031], ["O", 0.4933, 0.1601, 0.5371], ["N", 0.2062, 0.3939, 0.8261], ["O", 0.3663, 0.3452, 0.4175], ["Si", 0.5663, 0.0721, 0.8883], ["O", 0.0312, 0.0255, 0.5192], ["O", 0.0204, 0.391, 0.0125], ["O", 0.8861, 0.9693, 0.7805], ["O", 0.9806, 0.2285, 0.4496], ["O", 0.085, 0.6102, 0.3681], ["N", 0.7743, 0.6009, 0.4436], ["Hf", 0.2304, 0.7267, 0.3475], ["Si", 0.2369, 0.2948, 0.4496], ["Hf", 0.8918, 0.1344, 0.8327], ["Hf", 0.8026, 0.705, 0.9908], ["O", 0.9711, 0.8158, 0.0237], ["O", 0.8901, 0.2217, 0.6617], ["Si", 0.9999, 0.3169, 0.3407], ["N", 0.404, 0.5625, 0.9881], ["O", 0.1263, 0.7702, 0.2017], ["Hf", 0.0721, 0.0674, 0.3418], ["Si", 0.8332, 0.841, 0.7405], ["O", 0.8906, 0.7576, 0.2783], ["O", 0.9048, 0.8029, 0.6232], ["Si", 0.5015, 0.8628, 0.3723], ["N", 0.8861, 0.4103, 0.3179], ["N", 0.3502, 0.4161, 0.1709], ["O", 0.2768, 0.9851, 0.869], ["O", 0.5928, 0.7483, 0.3535], ["Si", 0.9226, 0.2084, 0.1262], ["O", 0.8853, 0.5749, 0.1317], ["Si", 0.5212, 0.5802, 0.9039], ["Si", 0.6048, 0.1133, 0.4572], ["O", 0.968, 0.5062, 0.5486], ["O", 0.307, 0.5805, 0.4354], ["O", 0.8579, 0.7445, 0.8375], ["N", 0.8259, 0.3353, 0.1172], ["Si", 0.7618, 0.2521, 0.5952], ["Si", 0.4402, 0.1654, 0.6662], ["O", 0.6725, 0.3008, 0.6931], ["O", 0.1574, 0.9238, 0.6881], ["N", 0.6268, 0.6835, 0.9219], ["O", 0.5353, 0.1122, 0.7586], ["Hf", 0.1245, 0.2761, 0.9273], ["O", 0.3993, 0.1553, 0.2519], ["O", 0.725, 0.1266, 0.5377], ["O", 0.1834, 0.7172, 0.5473], ["O", 0.591, 0.3147, 0.1507], ["O", 0.3862, 0.843, 0.7013], ["O", 0.8244, 0.511, 0.9399], ["N", 0.1817, 0.5801, 0.0363], ["O", 0.6378, 0.2068, 0.3563], ["O", 0.5921, 0.5033, 0.3334], ["Hf", 0.0644, 0.1803, 0.6005], ["O", 0.0818, 0.8511, 0.3902], ["O", 0.7452, 0.854, 0.0641], ["Hf", 0.0592, 0.8559, 0.5683], ["Si", 0.2896, 0.9536, 0.7325], ["Hf", 0.5492, 0.8015, 0.8104], ["N", 0.9683, 0.9716, 0.2254], ["O", 0.3567, 0.0349, 0.0819], ["O", 0.576, 0.9746, 0.4272], ["O", 0.3926, 0.298, 0.6946], ["O", 0.7126, 0.0757, 0.9161], ["O", 0.5317, 0.6229, 0.5301], ["Hf", 0.3706, 0.6741, 0.5995], ["Si", 0.0078, 0.8357, 0.2637], ["Hf", 0.2618, 0.5676, 0.8632], ["Si", 0.271, 0.3834, 0.6956], ["O", 0.324, 0.0768, 0.6687], ["N", 0.5046, 0.9405, 0.9175], ["O", 0.573, 0.4496, 0.8691], ["O", 0.1355, 0.3793, 0.376], ["N", 0.9626, 0.1366, 0.9979], ["N", 0.0233, 0.2137, 0.2347], ["O", 0.4481, 0.6413, 0.784], ["O", 0.4476, 0.9149, 0.2533], ["O", 0.6868, 0.8518, 0.7213], ["Hf", 0.8777, 0.9638, 0.074], ["Hf", 0.4059, 0.2519, 0.1114], ["Hf", 0.7074, 0.3487, 0.2867], ["Si", 0.3621, 0.9412, 0.9755], ["N", 0.2791, 0.5313, 0.6596], ["O", 0.7922, 0.2833, 0.8867], ["O", 0.3807, 0.8089, 0.4383], ["O", 0.3088, 0.8217, 0.0231], ["N", 0.1799, 0.3353, 0.5841], ["O", 0.2243, 0.9965, 0.2737], ["Hf", 0.699, 0.2284, 0.0303], ["Hf", 0.9149, 0.5885, 0.3135], ["O", 0.5234, 0.181, 0.9776], ["O", 0.0675, 0.1776, 0.7806], ["Hf", 0.1418, 0.5251, 0.5221], ["O", 0.3342, 0.6319, 0.2255], ["Si", 0.6265, 0.6263, 0.4221], ["Si", 0.3547, 0.023, 0.2221], ["O", 0.1664, 0.7127, 0.8474], ["O", 0.7923, 0.1247, 0.1456], ["O", 0.2606, 0.2358, 0.0183], ["O", 0.7728, 0.5286, 0.6727]]}, "run_times": ["r²SCAN and HSE06 on the channel's crystal in our DFT code (8 atoms): 26 s on 16 vCPUs (Intel Xeon).", "melt, quench and vibrations of the glass with PET-MAD, 6 runs (107 atoms): 2,197 to 2,683 s each on 4 vCPUs (AMD EPYC).", "r²SCAN relaxation of the glass in our DFT code, 6 runs (107 atoms): 166 to 1,080 s each on 16 vCPUs (AMD EPYC, Intel Xeon).", "levels of the glass in our DFT code, once with HSE06 and twice with dielectric-dependent PBE0, 6 runs (107 atoms): 377 to 903 s each on 16 vCPUs (AMD EPYC, Intel Xeon).", "melt and quench of the insulator on the channel with PET-MAD, 10 runs (221 atoms): 871 to 4,599 s each on 16 vCPUs (AMD EPYC).", "r²SCAN relaxation of the stack in our DFT code, 10 runs (221 atoms): 162 to 414 s each on 16 vCPUs (AMD EPYC, Intel Xeon)."]}